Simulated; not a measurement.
{"material": "amorphous SiO₂/largely crystalline HfO₂ with an oxide layer of 75% Sc and 25% Y", "family": "dipole layers between amorphous silica and largely crystalline hafnia", "design": {"dopant": "Y", "codopant": "Sc", "share": 75}, "added_cations_1e14_per_cm2": {"Sc": 5.44, "Y": 1.81}, "method": "Learned potentials made this structure. NEP89 quenched the two films, and PET-MAD relaxed them, and then, with every mass set to 25 u, melted the middle of the stack at 5000 K, held it at 3200 K for 4.5 ps, cooled it to 1400 K in 9 ps and then to 100 K, and relaxed it. r²SCAN at 500 eV (PAW, Γ point, dipole correction) then relaxed it for up to 12 steps, towards 0.12 eV/Å. Atoms tagged 0 stayed where the potentials put them, and those tagged 2 moved as one body. The undoped stacks' and crystalline oxides' values were calculated beforehand in the DFT code, with the same PAW files. A threshold shift is the vacuum step of a blank, which is the same stack with a layer of HfO₂, less this stack's.", "check_against_measurements": "This method missed its check: for six elements, differences between mean shifts were 0.32 V off, where 0.25 was allowed and predicting no change gives 0.44. That supports a large change's direction, and not its size. The other quantities are unchecked. Measured with Sc alone, in other stacks: −0.05 V for a whole film of its oxide, with fixed charge taken out (Adachi et al., ECS Transactions 11(4), 157, 2007). Measured with Y alone, in other stacks: −0.14 V for 0.1 nm of its oxide, and −0.22 V for 0.7 nm (Zheng et al., IEEE Transactions on Electron Devices, 2022).", "limits": "There is no silicon channel, gate metal or fixed charge, and the layer was put at the interface by hand. The potentials have no explicit long-range electrostatics. PET-MAD's energies favour large dipoles more than r²SCAN's do, so it probably exaggerates differences between layers. The slab's free faces can set its gap. The melt's height is fixed by an assumed volume for each oxide, which the added thickness mostly repeats.", "note": "This is one small glass. Its step scatters from glass to glass by 0.6 to 1.2 V, depending on the layer, so only the mean of many is a prediction. A state's shares are as the DFT code divides it among the atoms, and another division would give other shares.", "zero_of_the_shifts": "The blank only adds HfO₂ to HfO₂, which should shift nothing, yet its vacuum step lies 0.26 ± 0.05 V from that of the stack with no layer, for an unknown cause. So the zero of these shifts is unsure by about that much, and those from the blank were mostly more negative than the measured ones. This layer's mean shift is negative from the blank and positive from the stack with no layer, so the calculation doesn't show which way it moves a threshold.", "threshold_shift_of_all_cells_V": {"mean": -0.136, "standard_error": 0.066, "cells": 128, "mean_from_the_stack_with_no_layer": 0.129}, "r2SCAN": {"vacuum_step_hafnia_less_silica_eV": -2.593, "slab_gap_eV": 3.577, "highest_filled_state_shares": {"O": 0.94, "Si": 0.02, "Hf": 0.0, "Y": 0.0, "Sc": 0.05}, "lowest_empty_state_shares": {"O": 0.4, "Si": 0.0, "Hf": 0.59, "Y": 0.0, "Sc": 0.0}, "threshold_shift_V": 0.649, "largest_force_left_eV_per_angstrom": 0.091, "dopants": {"Sc": {"effective_coordination_number": 4.11, "oxygen_bond_angstrom": 2.015, "share_of_its_oxygens_on_Si": 0.77, "share_of_its_oxygens_on_Hf": 0.27}, "Y": {"effective_coordination_number": 6.1, "oxygen_bond_angstrom": 2.299, "share_of_its_oxygens_on_Si": 0.5, "share_of_its_oxygens_on_Hf": 0.5}}, "Si_O_Si_bridges": 39, "oxygens_on_one_Si": 18, "O_O_bonds": 0}, "structure_from_the_learned_potentials": {"cell_angstrom": [10.5, 10.5, 29.0], "elements": "O O O O O Si Si O Si Si Si Si O O O O O O Si O O O Si O Si Si O Si Si O O O O O O Si O O O O Si O O O O Si Si Si O O O Si Si Si O O O O O O O Si O O O Si O O Si Si O O Hf Hf O Hf Hf O Hf O O O O O Hf O O O O Hf O O Hf Hf Hf Hf Hf O Hf O O Hf Hf O O O O O O O O Hf O O Hf O Hf O O O O O Hf O O Hf O O O O O Hf O O O O Hf O Hf O O O Hf O O Y O Sc O O O O Y Sc O Sc Sc O Sc O O O Sc O", "tags": "11100010101011010011110001001100010111001110101101010011110111000111000021212112221112111112212111112221211122222222222121111112212221112112122211111111111111111111", "positions_angstrom": [[7.243, 0.773, 9.536], [1.723, 6.574, 10.623], [0.629, 0.787, 12.481], [3.056, 2.138, 5.344], [9.836, 2.84, 7.637], [6.588, 8.017, 8.594], [7.608, 1.946, 13.009], [6.633, 6.939, 7.39], [3.212, 6.838, 10.018], [5.746, 5.693, 6.902], [9.088, 4.546, 12.174], [9.728, 3.36, 6.082], [9.02, 9.78, 10.688], [2.254, 10.022, 16.256], [7.892, 8.933, 8.439], [0.249, 9.434, 14.466], [4.562, 0.267, 6.511], [6.863, 2.815, 7.577], [7.64, 7.965, 14.238], [2.341, 0.071, 10.894], [8.652, 2.982, 12.357], [6.48, 7.35, 10.027], [1.737, 2.535, 6.178], [1.404, 1.349, 7.254], [3.181, 6.99, 6.757], [0.313, 5.97, 10.141], [0.522, 5.616, 8.586], [4.098, 9.515, 7.378], [3.324, 2.856, 13.116], [2.854, 3.818, 14.354], [2.936, 9.624, 8.53], [5.341, 8.984, 8.267], [10.031, 4.957, 6.208], [2.306, 2.655, 11.779], [1.696, 6.51, 6.356], [1.446, 1.398, 11.195], [4.071, 5.575, 10.436], [4.607, 6.692, 15.048], [3.284, 7.019, 8.392], [5.412, 4.876, 8.263], [3.47, 9.795, 10.076], [0.6, 1.694, 9.795], [3.547, 8.727, 13.995], [1.871, 3.975, 6.946], [9.631, 5.063, 13.641], [6.883, 3.196, 5.982], [9.985, 8.672, 15.676], [9.171, 5.795, 15.006], [3.531, 8.483, 6.255], [8.528, 8.179, 12.924], [0.426, 2.668, 5.222], [4.791, 7.679, 13.771], [5.512, 3.273, 8.377], [0.095, 1.511, 8.209], [10.28, 4.712, 11.084], [8.281, 0.534, 13.466], [3.655, 8.296, 10.643], [10.105, 7.058, 15.442], [6.562, 4.777, 5.853], [4.791, 0.238, 10.303], [6.453, 1.493, 11.972], [8.455, 10.221, 9.232], [9.449, 0.382, 8.112], [4.343, 6.039, 6.177], [8.344, 2.953, 5.374], [6.01, 1.271, 10.439], [5.596, 2.783, 9.911], [6.169, 8.641, 14.102], [0.892, 5.282, 7.048], [4.426, 1.811, 6.135], [4.299, 2.592, 7.558], [5.72, 2.302, 5.287], [7.345, 1.738, 23.348], [0.365, 2.665, 19.633], [2.092, 0.595, 23.767], [0.313, 7.959, 19.67], [3.845, 1.745, 23.348], [3.816, 1.319, 18.049], [9.004, 0.143, 18.223], [2.089, 5.849, 23.775], [0.342, 2.998, 21.769], [9.092, 8.288, 23.717], [5.738, 4.429, 16.414], [9.076, 6.812, 19.994], [3.811, 2.784, 19.559], [5.597, 0.595, 23.771], [3.401, 1.332, 13.749], [8.954, 4.757, 16.227], [5.77, 1.561, 19.546], [7.346, 2.734, 19.782], [4.431, 6.796, 17.941], [0.34, 5.524, 21.961], [3.84, 6.999, 23.345], [2.116, 0.208, 18.218], [9.093, 9.656, 22.239], [5.733, 5.309, 18.327], [7.395, 7.946, 19.633], [3.693, 9.223, 18.404], [9.143, 5.363, 18.466], [8.327, 8.946, 15.396], [9.09, 5.847, 23.778], [0.342, 1.741, 23.348], [5.594, 9.66, 22.242], [5.582, 4.081, 20.05], [5.592, 5.851, 23.775], [1.627, 9.507, 19.846], [5.262, 6.824, 12.538], [3.73, 4.198, 18.096], [7.345, 0.273, 21.95], [5.592, 3.037, 23.722], [9.093, 3.033, 23.731], [2.092, 9.662, 22.239], [2.089, 8.29, 23.711], [0.341, 8.25, 21.758], [7.343, 6.996, 23.347], [0.341, 0.277, 21.953], [9.092, 4.406, 22.256], [7.352, 2.996, 21.769], [5.588, 8.291, 23.717], [5.569, 9.288, 20.11], [3.843, 8.251, 21.759], [0.365, 4.047, 18.179], [1.949, 5.374, 18.322], [2.1, 4.119, 20.118], [0.315, 1.169, 18.061], [5.383, 10.42, 18.342], [2.113, 1.641, 19.816], [7.347, 8.245, 21.761], [3.841, 5.523, 21.962], [5.769, 6.711, 20.038], [3.846, 0.277, 21.955], [5.592, 4.411, 22.253], [2.094, 3.036, 23.723], [7.716, 1.311, 17.0], [8.966, 1.567, 19.699], [9.134, 4.119, 20.139], [0.34, 6.998, 23.345], [7.494, 3.918, 18.204], [4.07, 7.743, 19.742], [9.091, 0.59, 23.769], [7.431, 6.51, 18.087], [7.344, 5.523, 21.961], [2.089, 4.409, 22.252], [3.844, 2.998, 21.766], [10.147, 9.171, 17.222], [3.556, 8.17, 16.358], [9.691, 7.09, 10.241], [7.385, 3.387, 16.214], [6.982, 2.4, 14.453], [5.25, 9.886, 16.419], [2.204, 6.878, 19.723], [9.204, 9.369, 19.95], [6.794, 0.207, 15.264], [8.062, 7.336, 11.127], [7.744, 5.364, 11.736], [9.679, 9.962, 12.578], [5.463, 5.082, 11.608], [7.675, 6.438, 14.715], [2.254, 10.341, 14.229], [2.412, 6.034, 16.502], [0.245, 6.598, 18.151], [4.682, 3.591, 12.6], [3.818, 4.889, 15.643], [7.281, 9.479, 18.244]]}, "structure_after_r2SCAN": {"cell_angstrom": [10.5, 10.5, 29.0], "elements": "O O O O O Si Si O Si Si Si Si O O O O O O Si O O O Si O Si Si O Si Si O O O O O O Si O O O O Si O O O O Si Si Si O O O Si Si Si O O O O O O O Si O O O Si O O Si Si O O Hf Hf O Hf Hf O Hf O O O O O Hf O O O O Hf O O Hf Hf Hf Hf Hf O Hf O O Hf Hf O O O O O O O O Hf O O Hf O Hf O O O O O Hf O O Hf O O O O O Hf O O O O Hf O Hf O O O Hf O O Y O Sc O O O O Y Sc O Sc Sc O Sc O O O Sc O", "tags": "11100010101011010011110001001100010111001110101101010011110111000111000021212112221112111112212111112221211122222222222121111112212221112112122211111111111111111111", "positions_angstrom": [[7.205, 0.772, 9.493], [1.677, 6.642, 10.619], [0.624, 0.823, 12.485], [3.056, 2.138, 5.344], [9.836, 2.84, 7.637], [6.588, 8.017, 8.594], [7.549, 2.007, 12.948], [6.633, 6.939, 7.39], [3.173, 6.853, 10.009], [5.746, 5.693, 6.902], [9.015, 4.605, 12.117], [9.728, 3.36, 6.082], [8.989, 9.825, 10.676], [2.033, 10.125, 16.119], [7.892, 8.933, 8.439], [0.09, 9.477, 14.41], [4.562, 0.267, 6.511], [6.863, 2.815, 7.577], [7.457, 8.067, 14.169], [2.301, 0.051, 10.894], [8.576, 3.038, 12.27], [6.434, 7.334, 10.011], [1.737, 2.535, 6.178], [1.404, 1.349, 7.254], [3.181, 6.99, 6.757], [0.284, 6.011, 10.121], [0.522, 5.616, 8.586], [4.098, 9.515, 7.378], [3.259, 2.92, 13.041], [2.632, 3.895, 14.192], [2.936, 9.624, 8.53], [5.341, 8.984, 8.267], [10.031, 4.957, 6.208], [2.309, 2.664, 11.68], [1.696, 6.51, 6.356], [1.435, 1.397, 11.165], [3.996, 5.569, 10.437], [4.362, 6.798, 14.909], [3.284, 7.019, 8.392], [5.412, 4.876, 8.263], [3.448, 9.793, 10.074], [0.57, 1.69, 9.792], [3.38, 8.84, 13.839], [1.871, 3.975, 6.946], [9.486, 5.123, 13.604], [6.883, 3.196, 5.982], [9.792, 8.734, 15.604], [8.962, 5.871, 14.93], [3.531, 8.483, 6.255], [8.383, 8.285, 12.883], [0.426, 2.668, 5.222], [4.625, 7.786, 13.644], [5.512, 3.273, 8.377], [0.095, 1.511, 8.209], [10.248, 4.767, 11.08], [8.26, 0.646, 13.481], [3.642, 8.299, 10.643], [9.903, 7.122, 15.369], [6.562, 4.777, 5.853], [4.758, 0.24, 10.3], [6.415, 1.451, 11.944], [8.435, 10.24, 9.21], [9.449, 0.382, 8.112], [4.343, 6.039, 6.177], [8.344, 2.953, 5.374], [5.98, 1.265, 10.405], [5.587, 2.787, 9.911], [5.994, 8.751, 14.026], [0.892, 5.282, 7.048], [4.426, 1.811, 6.135], [4.299, 2.592, 7.558], [5.72, 2.302, 5.287], [7.039, 1.724, 23.205], [0.061, 2.677, 19.486], [1.786, 0.58, 23.624], [0.012, 7.986, 19.518], [3.539, 1.73, 23.204], [3.522, 1.37, 17.92], [8.706, 0.171, 18.101], [1.784, 5.834, 23.632], [0.036, 2.984, 21.626], [8.786, 8.274, 23.574], [5.453, 4.5, 16.269], [8.779, 6.826, 19.867], [3.512, 2.813, 19.425], [5.291, 0.58, 23.628], [3.355, 1.416, 13.716], [8.689, 4.836, 16.143], [5.465, 1.577, 19.434], [7.04, 2.746, 19.635], [4.204, 6.886, 17.777], [0.034, 5.509, 21.817], [3.534, 6.984, 23.202], [1.829, 0.243, 18.084], [8.787, 9.641, 22.095], [5.423, 5.343, 18.201], [7.087, 7.951, 19.497], [3.397, 9.279, 18.258], [8.84, 5.387, 18.346], [8.137, 9.039, 15.342], [8.784, 5.832, 23.635], [0.036, 1.727, 23.205], [5.288, 9.645, 22.099], [5.291, 4.089, 19.926], [5.286, 5.836, 23.631], [1.351, 9.515, 19.731], [5.216, 6.902, 12.484], [3.459, 4.259, 17.993], [7.039, 0.259, 21.807], [5.286, 3.022, 23.579], [8.787, 3.018, 23.587], [1.786, 9.648, 22.096], [1.783, 8.275, 23.568], [0.036, 8.235, 21.615], [7.037, 6.981, 23.204], [0.036, 0.262, 21.809], [8.786, 4.391, 22.112], [7.046, 2.982, 21.626], [5.283, 8.276, 23.574], [5.266, 9.294, 19.969], [3.537, 8.236, 21.616], [0.064, 4.055, 18.035], [1.641, 5.395, 18.164], [1.788, 4.131, 19.976], [0.014, 1.204, 17.947], [5.098, 10.46, 18.206], [1.815, 1.663, 19.681], [7.041, 8.231, 21.618], [3.535, 5.508, 21.819], [5.448, 6.717, 19.924], [3.54, 0.262, 21.812], [5.286, 4.396, 22.109], [1.788, 3.021, 23.579], [7.406, 1.349, 16.908], [8.651, 1.566, 19.572], [8.826, 4.115, 20.001], [0.035, 6.983, 23.201], [7.179, 3.962, 18.076], [3.768, 7.776, 19.584], [8.785, 0.575, 23.625], [7.131, 6.542, 17.967], [7.038, 5.508, 21.818], [1.784, 4.394, 22.108], [3.538, 2.984, 21.622], [9.959, 9.206, 17.165], [3.291, 8.246, 16.203], [9.657, 7.127, 10.216], [7.109, 3.476, 16.093], [6.841, 2.495, 14.338], [4.991, 9.976, 16.285], [1.918, 6.896, 19.552], [8.905, 9.379, 19.822], [6.524, 0.302, 15.112], [8.024, 7.411, 11.084], [7.688, 5.431, 11.669], [9.605, 10.028, 12.566], [5.432, 5.145, 11.572], [7.481, 6.53, 14.62], [2.101, 10.466, 14.093], [2.154, 6.096, 16.377], [-0.062, 6.608, 18.022], [4.641, 3.668, 12.61], [3.574, 4.991, 15.467], [6.992, 9.501, 18.134]]}, "run_times": ["melt and quench of 2 cells with the learned potential PET-MAD, 64 runs (164 atoms): 3,015 to 5,520 s each on 4 vCPUs (AMD EPYC, Intel Xeon).", "r²SCAN relaxation, 128 runs (164 atoms): 101 to 997 s each on 16 vCPUs (AMD EPYC, Intel Xeon).", "HSE06 single point, 4 runs (164 atoms): 421 to 898 s each on 16 vCPUs (AMD EPYC, Intel Xeon)."]}